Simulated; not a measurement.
{"formula": "YFe3", "space_group": "R-3m", "property": "magnetic ground state among collinear orders", "method": {"name": "r²SCAN", "program": "dft", "known_error": "On metals of V to Ni other than oxides and halides in our tests, it told rightly whether a magnet has a net moment or is an antiferromagnet in 82 of 96, made strong magnets' net moments 14% too large on average, and gave moments to 13 of 22 that have no magnetic order. Its competing phases and elements may have used one too. Put on one zero, their energies agreed within 0.13 meV per atom in nine of ten, but about one magnetic run in fifty ended in another state."}, "notes": ["The moments are spins alone, and a site's is that within a sphere whose radius is about 0.4 of its atom's shortest bond.", "A label such as Y1 counts that element's sites, in the structure's order.", "Moments that are too large can reverse the polarisation's sign, as they do in iron.", "r²SCAN puts the magnetic metals Cr, Fe and Co too low in energy beside many of their compounds, so one that has been made can seem unstable, most of all where that element is among its competing phases.", "In our tests r²SCAN made most magnetic metals' net moments too large, a few by over half. A weak moment can be several times too large, and even a large one may not be real."], "caution": "Some of these results are doubtful; see the notes after them.", "structure": {"cell": {"a": 5.188, "c": 24.366}, "sites": [["Y", "3a", 0, 0, 0], ["Y", "6c", 0, 0, 0.1421], ["Fe", "3b", 0, 0, 0.5], ["Fe", "6c", 0, 0, 0.3325], ["Fe", "18h", 0.1653, 0.8347, 0.4136]], "relaxed_in": "r²SCAN", "starting_structure": "a calculated one from the Materials Project"}, "values": {"magnetic_order": "ferrimagnetic", "kind_of_order_is_decided_in_this_method": true, "net_moment_μB_per_formula_unit": 6.47, "magnetisation_T": 1.2, "site_moments_μB": {"Y1": -0.4, "Y2": -0.53, "Fe1": 2.56, "Fe2": 2.69, "Fe3": 2.68}, "spin_polarisation_at_fermi_level_percent": -47, "list_of_orders": [{"order": "parallel spins on Fe1, Fe2 and Fe3 with Y2 opposed", "energy_meV_per_magnetic_atom": 0}, {"order": "spins opposed in none of the Fe2–Fe3 pairs at 2.45 Å, none at 2.47 Å and all of the Fe1–Fe3 pairs at 2.58 Å", "energy_meV_per_magnetic_atom": 95}, {"order": "spins opposed in none of the Fe2–Fe3 pairs at 2.45 Å, all at 2.47 Å and none of the Fe1–Fe3 pairs at 2.58 Å", "energy_meV_per_magnetic_atom": 118}, {"order": "spins opposed in all of the Fe2–Fe3 pairs at 2.45 Å, none at 2.47 Å and none of the Fe1–Fe3 pairs at 2.58 Å", "energy_meV_per_magnetic_atom": 122}]}, "measured": ["The measured magnetic order is ferromagnetic (quoted by Kądziołka-Gaweł and Bajorek, Hyperfine Interactions, 2014).", "The measured net moment is 5.32 μB per formula unit, at 2 K, by SQUID magnetometry, on a polycrystal (Kądziołka-Gaweł and Bajorek, Hyperfine Interactions, 2014).", "Another published value of the net moment is 4.88 μB per formula unit, at a low temperature (quoted by Abu-Elmagd et al., Scientific Reports, 2023).", "A real order can be non-collinear, or repeat over a longer distance than any of the few arrangements that are calculated.", "A measured moment includes the orbital part, which a calculation without spin–orbit coupling leaves out.", "Measured: net moment 1.22 μB/atom (at a low temperature).", "Measured: saturation moment per atom 1.33 μB (2 K, SQUID magnetometry).", "Measured: saturation moment per atom 1.25 μB."], "ground_state": {"method": "r²SCAN", "program": "dft", "energy_above_hull_meV_per_atom": 28}, "notes_on_the_results": {"notes": ["By their coarse meshes of k-points, the list's energies can be several meV off.", "The polarisation is averaged over about 0.1 eV, and is negative since it favours the minority spin.", "This is the lowest state found from 15 collinear starts. The list's distances and energies, per Fe, are from rougher runs with fewer k-points, on the structure relaxed from parallel spins. With the two compared states relaxed and with the full k-points, the best other state whose large spins aren't parallel lies 92 meV per Fe higher. The list leaves out further states, from +185 up."]}}